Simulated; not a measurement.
{"formula": "BaMnS3", "space_group": "Pnma", "property": "relaxed structure and formation energy", "method": {"name": "r²SCAN", "program": "dft", "known_error": "On compounds other than oxides and halides in our tests, it missed measured formation enthalpies by 0.06 eV per atom and volumes by 1.6% on average. Its competing phases and elements may have used any of our builds. Put on one zero, their energies agreed within 0.13 meV per atom in nine of ten, but about one magnetic run in fifty ended in another state."}, "notes": ["A learned potential took the relaxation's first steps, and DFT finished it. No distortion of lower symmetry was looked for, except any that an order of spins or orbitals brings, so the crystal may be unstable against one.", "The hull is built from a list of measured and predicted phases of these elements, in the same method. Most of those were relaxed by a learned potential and then loosely by DFT, which in a few left the potential's cell as it was.", "In our tests the cohesive energies of 22 transition metals missed by 0.4 eV per atom on average, and a compound carries its elements' errors in proportion.", "A label such as S1 counts that element's sites, in the structure's order.", "The formation energy is relative to bcc Ba, antiferromagnetic δ-Mn (lower in r²SCAN than its usual form) and orthorhombic S₈.", "Its gap is called direct or indirect in the zone of the magnetic cell, which is twice as large as the crystal's primitive cell and folds its bands.", "r²SCAN can choose the wrong magnetic order, or give one to a crystal that really has none."], "caution": "Some of these results are doubtful; see the notes after them.", "structure": {"cell": {"a": 5.861, "b": 6.699, "c": 11.489}, "sites": [["Ba", "4c", 0.2414, 0.25, 0.0855], ["Mn", "4c", 0.0651, 0.25, 0.7502], ["S", "4c", 0.32, 0.25, 0.5905], ["S", "8d", 0.1811, 0.5131, 0.3308]], "relaxed_in": "r²SCAN", "before_relaxation": {"source": "a calculated one from the Open Quantum Materials Database", "space_group": "Pnma", "cell": {"a": 5.854, "b": 6.703, "c": 11.493}, "sites": [["Ba", "4c", 0.2406, 0.25, 0.0858], ["Mn", "4c", 0.0642, 0.25, 0.7499], ["S", "4c", 0.3194, 0.25, 0.5905], ["S", "8d", 0.1814, 0.5124, 0.3311]]}}, "values": {"formation_energy_eV_per_atom": -1.486, "energy_above_hull_meV_per_atom": 0, "cohesive_energy_eV_per_atom": 4.31, "band_gap_eV": 0.6, "gap_is_direct": true, "least_direct_gap_eV": 0.6, "density_g_per_cm3": 4.25, "volume_Å3_per_atom": 22.55, "magnetic_order": "antiferromagnetic", "kind_of_order_is_decided_in_this_method": true, "net_moment_μB_per_formula_unit": 0.0, "dimensions_of_bonding": 3, "is_polar": false, "nearest_neighbours_Å": {"Mn–S": 2.33, "Ba–S": 3.19}, "neighbours": {"Ba": "12 S (9 at 3.19 to 3.37 and 3 at 3.85 to 3.95 Å) [BaS₁₂ anticuboctahedron]", "Mn": "6 S at 2.33 to 2.37 Å and 2 Mn at 2.93 Å [MnS₆ octahedron, angles 84 to 95°]", "S1": "2 Mn at 2.33 and 2.37 Å (77° apart) and 4 Ba (1 at 3.19, 2 at 3.37 and 1 at 3.95 Å)", "S2": "2 Mn at 2.34 and 2.36 Å (77° apart) and 4 Ba (3 at 3.27 to 3.36 and 1 at 3.85 Å)"}, "shortest_distances_of_other_pairs_Å": {"Ba–Mn": 3.99}, "lowest_mixture_of_other_formulas": [{"formula": "BaMnS2", "space_group": "Pnma", "share_of_atoms": 0.533, "formation_energy_eV_per_atom": -1.811, "structure_is_from": "the Materials Project"}, {"formula": "BaS3", "space_group": "P-42_1m", "share_of_atoms": 0.267, "formation_energy_eV_per_atom": -1.282, "structure_is_from": "the Materials Project"}, {"formula": "MnS2", "space_group": "P-3m1", "share_of_atoms": 0.2, "formation_energy_eV_per_atom": -0.782, "structure_is_by_analogy": true}], "energy_above_that_mixture_meV_per_atom": -22}, "notes_on_the_results": {"notes": ["Through its 12 S, Ba shares faces with 8 Ba and 6 Mn, and corners with 6 Ba and 6 Mn. Through its 6 S, Mn shares faces with 6 Ba and 2 Mn, and corners with 6 Ba.", "Another structure of this formula, one built by analogy with a form of BaVS₃, in space group C2/c, lies 4 meV per atom above the crystal, which counts as a tie, and has nearly the same volume.", "The relaxed crystal is itself among the listed phases, one from OQMD.", "Without a U, the gap in r²SCAN of a compound with moments on an open d shell can be several times too narrow."]}, "run_times": {"relaxation_and_ground_state": ["The learned potential PET-OMat, first guess at the structure, which DFT may not use (20 atoms): 10 s on 4 vCPUs (AMD EPYC).", "r²SCAN single point, 2 runs (20 atoms): 15 s (48 k-points, light settings) and 22 s (24 k-points, spin-polarised) on 4 vCPUs (AMD EPYC).", "r²SCAN single point, 17 runs (spin-polarised): from 9 s (20 atoms, 48 k-points, light settings) to 47 s (40 atoms, 48 k-points) on 16 vCPUs (AMD EPYC), summing to 4.8 min.", "r²SCAN relaxation, 2 runs (spin-polarised): 20 s (20 atoms, 48 k-points, 5 steps) and 39 s (40 atoms, 24 k-points, 4 steps) on 16 vCPUs (AMD EPYC).", "r²SCAN single point with band energies, 2 runs (40 atoms, 48 k-points, spin-polarised): 32 s (bands at 5 k-points) and 91 s (bands at 62 k-points) on 16 vCPUs (AMD EPYC).", "Together these used 2.1 vCPU-hours."]}}